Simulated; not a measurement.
{"formula": "LaAg5Te4", "space_group": "Immm", "property": "spin–orbit splittings at the band edges", "method": {"name": "r²SCAN with spin–orbit coupling", "program": "dft", "known_error": "In our tests on 11 semiconductors with no atom heavier than tellurium, r²SCAN's split-off energies were typically 5% under the measured ones (in Carrier and Wei, arXiv:cond-mat/0403409), while its gaps are usually too narrow, and its spin splittings have had only one test against measurement (Sakano et al., arXiv:1205.3005)."}, "notes": ["The bands, and so the gap, were made self-consistent with spin–orbit coupling, with no atom moved.", "The crystal has an inversion, which with time reversal keeps every level twofold, so no band's spins are split.", "The remaining notes are on the crystal's structure and ground state.", "The ground state's two gaps alone don't show whether spin–orbit coupling has inverted the bands.", "r²SCAN+rVV10 puts Cu's and Ag's filled d levels too high, so such a compound's gap is typically 0.6 to 1.1 eV too narrow, and can close."], "caution": "Some of these results are doubtful; see the notes after them.", "values": {"r²SCAN_gap_without_the_coupling_eV": 0.26, "r²SCAN_gap_with_the_coupling_eV": 0.16, "valence_top_at": "Γ", "conduction_bottom_at": "Γ", "valence_spin_splitting_meV": 0, "valence_spin_splitting_coefficient_α_eV_Å": 0, "conduction_spin_splitting_meV": 0, "conduction_spin_splitting_coefficient_α_eV_Å": 0}, "structure": {"cell": {"a": 4.549, "b": 8.395, "c": 14.483}, "sites": [["Ag", "2a", 0, 0, 0], ["Ag", "8l", 0, 0.19, 0.3138], ["La", "2d", 0.5, 0, 0.5], ["Te", "4h", 0, 0.2752, 0.5], ["Te", "4j", 0.5, 0, 0.2699]], "relaxed_in": "r²SCAN+rVV10", "starting_structure": "a calculated one from the Alexandria database"}, "ground_state": {"method": "r²SCAN+rVV10", "program": "dft", "energy_above_hull_meV_per_atom": 84, "magnetic_order": "none"}, "notes_on_the_results": {"notes": ["In so narrow a gap the coupling may have inverted the bands, which this calculation doesn't check.", "Without the coupling, the valence edge at Γ has three levels within 282 meV. With it, the second pair of levels there lies 140 meV lower than the first, and the third 642 meV lower. The closest fit to one threefold level has a split-off energy of 538 meV. That doesn't count as a value, since the coupling may have carried them past the other edge.", "Without the coupling, the conduction edge isn't a threefold level that lies clear of the other bands, so it gets no split-off energy."]}, "run_times": {"this_property": ["r²SCAN single point, 2 runs (10 atoms): 10 s (45 k-points) and 18 s (135 k-points) on 4 vCPUs (AMD EPYC).", "r²SCAN single point with band energies (10 atoms, 96 k-points, bands at 77 k-points): 13 s on 16 vCPUs (AMD EPYC).", "r²SCAN single point with band energies, 2 runs (10 atoms, 96 k-points, bands at 4 k-points): 15 to 16 s each on 4 vCPUs (AMD EPYC).", "r²SCAN+SOC single point with band energies (10 atoms, 48 k-points, with a search for the band edges over many further k-points): 23 s on 16 vCPUs (AMD EPYC).", "Together these used 14 vCPU-minutes."]}}